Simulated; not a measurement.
{"formula": "Lu15ScO24", "space_group": "C2", "property": "dielectric response", "method": {"name": "r²SCAN perturbation theory, at 0 K", "program": "dft", "known_error": "In our tests against measurements, in r²SCAN, electronic permittivities under 5, in transition metals' compounds, were typically 10% off (4 crystals), and static ones under 20 were 4% off (85, mostly measured at room temperature)."}, "notes": ["The indices and the reflectance, at normal incidence, hold well below the gap and above the vibrations, and the polarisability is by Clausius and Mossotti's relation. A single permittivity is a mean over directions, and the single index and the reflectance follow from the mean electronic permittivity. The principal indices are listed lowest first, and the birefringence is their spread.", "Tensors have x along a and y in the plane of a and b, and a Born tensor is that of the atom at its site's listed position, with a row for each direction of the field. An element's sites are numbered in the structure's order.", "The listed frequencies are harmonic, at Γ and transverse, with each degenerate set given once. Stability away from Γ wasn't calculated.", "The static permittivity is for a cell that keeps its shape, so it leaves out any part from a piezoelectric strain.", "The remaining notes are on the crystal's structure and ground state.", "The gap in r²SCAN is typically 20 to 30% too narrow, by our tests."], "values": {"static_permittivity": 13.0, "electronic_permittivity": 3.9, "ionic_permittivity": 9.07, "refractive_index": 1.98, "principal_refractive_indices": [1.974, 1.975, 1.977], "birefringence": 0.003, "reflectance_below_the_gap": 0.107, "electronic_polarisability_Å3_per_formula_unit": 64.6, "static_permittivity_tensor": [[13.1, 0, -0.1], [0, 12.9, 0], [-0.1, 0, 13.0]], "electronic_permittivity_tensor": [[3.91, 0, 0], [0, 3.9, 0], [0, 0, 3.9]], "born_charges_e": [{"site": "Lu1", "mean": 3.58, "tensor": [[4.04, 0, -0.13], [0, 3.41, 0], [-0.2, 0, 3.27]]}, {"site": "Lu2", "mean": 3.57, "tensor": [[3.29, 0, -0.23], [0, 3.4, 0], [-0.17, 0, 4.02]]}, {"site": "Lu3", "mean": 3.58, "tensor": [[3.25, 0, -0.21], [0, 3.44, 0], [-0.16, 0, 4.04]]}, {"site": "Lu4", "mean": 3.74, "tensor": [[4.17, -0.04, -0.07], [0.03, 3.77, 0.67], [-0.04, 0.67, 3.29]]}, {"site": "Lu5", "mean": 3.74, "tensor": [[3.3, -0.61, -0.01], [-0.62, 3.76, -0.06], [-0.01, 0.04, 4.17]]}, {"site": "Lu6", "mean": 3.56, "tensor": [[3.47, 0.24, -0.03], [0.26, 3.79, -0.29], [-0.03, -0.26, 3.41]]}, {"site": "Lu7", "mean": 3.57, "tensor": [[3.45, -0.26, -0.04], [-0.29, 3.79, 0.25], [-0.03, 0.26, 3.49]]}, {"site": "Lu8", "mean": 3.58, "tensor": [[3.64, 0.26, 0.23], [0.23, 3.49, 0.22], [0.2, 0.3, 3.62]]}, {"site": "Lu9", "mean": 3.56, "tensor": [[3.6, 0.3, 0.25], [0.26, 3.47, 0.27], [0.26, 0.32, 3.62]]}, {"site": "Sc", "mean": 3.68, "tensor": [[4.14, 0, -0.16], [0, 3.52, 0], [-0.22, 0, 3.38]]}, {"site": "O1", "mean": -2.43, "tensor": [[-2.41, 0.46, -0.05], [0.32, -2.69, 0], [-0.01, -0.05, -2.17]]}, {"site": "O2", "mean": -2.41, "tensor": [[-2.34, -0.36, -0.05], [-0.22, -2.65, 0.01], [-0.03, 0.04, -2.24]]}, {"site": "O3", "mean": -2.41, "tensor": [[-2.24, 0.03, 0], [-0.02, -2.66, -0.23], [-0.04, -0.36, -2.34]]}, {"site": "O4", "mean": -2.41, "tensor": [[-2.23, -0.05, -0.01], [0, -2.66, 0.24], [-0.06, 0.34, -2.33]]}, {"site": "O5", "mean": -2.43, "tensor": [[-2.25, 0.08, -0.13], [0.14, -2.24, 0.16], [-0.19, 0.08, -2.79]]}, {"site": "O6", "mean": -2.41, "tensor": [[-2.67, 0.14, -0.2], [0.25, -2.26, 0.15], [-0.14, 0.09, -2.31]]}, {"site": "O7", "mean": -2.41, "tensor": [[-2.7, -0.12, -0.19], [-0.24, -2.24, -0.15], [-0.13, -0.08, -2.3]]}, {"site": "O8", "mean": -2.41, "tensor": [[-2.31, -0.09, -0.16], [-0.16, -2.25, -0.26], [-0.19, -0.13, -2.67]]}, {"site": "O9", "mean": -2.41, "tensor": [[-2.24, 0.03, 0.14], [0.09, -2.32, -0.17], [0.26, -0.16, -2.65]]}, {"site": "O10", "mean": -2.41, "tensor": [[-2.24, -0.06, 0.14], [-0.13, -2.32, 0.17], [0.27, 0.15, -2.68]]}, {"site": "O11", "mean": -2.41, "tensor": [[-2.66, -0.17, 0.27], [-0.19, -2.34, 0.16], [0.14, 0.08, -2.25]]}, {"site": "O12", "mean": -2.41, "tensor": [[-2.7, 0.18, 0.28], [0.2, -2.32, -0.15], [0.13, -0.07, -2.21]]}], "infrared_active_frequencies_cm-1": [82, 88, 89, 90, 95, 97, 97, 98, 100, 104, 105, 106, 113, 113, 114, 119, 123, 123, 128, 130, 133, 133, 134, 136, 142, 144, 146, 146, 157, 161, 172, 175, 176, 176, 177, 178, 179, 180, 180, 204, 207, 207, 262, 262, 265, 285, 287, 290, 307, 314, 316, 321, 323, 323, 328, 329, 333, 335, 336, 338, 341, 342, 347, 360, 363, 363, 365, 365, 367, 369, 373, 373, 374, 379, 381, 392, 394, 396, 398, 403, 406, 414, 418, 420, 420, 428, 432, 434, 448, 454, 455, 457, 460, 475, 483, 489, 492, 496, 501, 512, 513, 519, 529, 545, 547, 548, 571, 576, 577, 589, 595, 599, 604, 609, 617, 618, 621], "permittivity_that_each_adds": [0.0, 0.01, 0.01, 0.01, 0.0, 0.0, 0.0, 0.0, 0.0, 0.0, 0.0, 0.0, 0.0, 0.01, 0.0, 0.0, 0.01, 0.01, 0.02, 0.04, 0.0, 0.02, 0.01, 0.0, 0.0, 0.0, 0.0, 0.02, 0.0, 0.0, 0.0, 0.01, 0.0, 0.0, 0.02, 0.0, 0.0, 0.01, 0.01, 0.01, 0.0, 0.0, 0.32, 0.33, 0.27, 1.53, 1.09, 1.18, 0.1, 0.36, 0.18, 0.09, 0.03, 0.19, 0.01, 0.03, 0.09, 0.18, 0.3, 0.01, 0.26, 0.12, 0.05, 0.0, 0.09, 0.07, 0.07, 0.14, 0.02, 0.01, 0.29, 0.49, 0.04, 0.0, 0.59, 0.01, 0.03, 0.01, 0.01, 0.01, 0.0, 0.0, 0.01, 0.0, 0.01, 0.02, 0.01, 0.01, 0.0, 0.0, 0.0, 0.0, 0.0, 0.01, 0.01, 0.02, 0.0, 0.0, 0.0, 0.0, 0.0, 0.0, 0.0, 0.0, 0.0, 0.0, 0.04, 0.03, 0.05, 0.0, 0.0, 0.0, 0.0, 0.0, 0.0, 0.0, 0.0], "other_optical_frequencies_cm-1": [], "highest_polar_longitudinal_frequency_cm-1": 631}, "structure": {"cell": {"a": 14.585, "b": 10.322, "c": 10.327, "beta": 134.9}, "sites": [["Lu", "2a", 0, -0.0006, 0], ["Lu", "2a", 0, 0.5, 0], ["Lu", "2b", 0, 0.0658, 0.5], ["Lu", "4c", 0.0004, 0.7814, 0.7491], ["Lu", "4c", 0.0014, 0.2846, 0.75], ["Lu", "4c", 0.2157, 0.5337, 0.4672], ["Lu", "4c", 0.2178, 0.0324, 0.9685], ["Lu", "4c", 0.2488, 0.2844, 0.7155], ["Lu", "4c", 0.249, 0.7815, 0.781], ["Sc", "2b", 0, 0.5666, 0.5], ["O", "4c", 0.0938, 0.4173, 0.4893], ["O", "4c", 0.0978, 0.1533, 0.9892], ["O", "4c", 0.0979, 0.6531, 0.2063], ["O", "4c", 0.0978, 0.9123, 0.706], ["O", "4c", 0.1269, 0.6364, 0.7748], ["O", "4c", 0.1298, 0.1429, 0.4767], ["O", "4c", 0.1302, 0.4245, 0.9788], ["O", "4c", 0.1303, 0.9246, 0.2834], ["O", "4c", 0.1376, 0.6837, 0.5202], ["O", "4c", 0.1416, 0.8794, 0.0211], ["O", "4c", 0.1427, 0.1847, 0.7629], ["O", "4c", 0.1426, 0.3797, 0.2645]], "relaxed_in": "r²SCAN", "starting_structure": "a guess, made by putting other elements into another crystal's structure, and relaxing or resizing it with learned potentials"}, "ground_state": {"method": "r²SCAN", "program": "dft", "energy_above_hull_meV_per_atom": 4, "magnetic_order": "none"}, "notes_on_the_results": {"notes": ["Of the 9.07 that the ions add to the mean permittivity, 1.53 comes from the vibration at 285 cm⁻¹ (kinetic energy 87% O), 1.18 from that at 290 cm⁻¹ (68% O and 26% Sc) and 1.09 from that at 287 cm⁻¹ (84% O). The lowest vibration that adds 0.1 or more is at 262 cm⁻¹ (51% Sc, 26% O and 23% Lu), and adds 0.32. The polar vibrations' mean frequency, weighted by what each adds and taken over inverse squares, is 301 cm⁻¹. That leaves out those under 130 cm⁻¹, which together add only 0.09.", "The lowest optical vibration's kinetic energy is 96% Lu, and the highest one's 98% O."]}, "run_times": {"this_property": ["r²SCAN DFPT Γ-point phonons, permittivity and Born charges with their ground state (40 atoms, 24 k-points, further k-points of its own for the field's response): 13 min on 16 vCPUs (Intel Xeon)."]}}